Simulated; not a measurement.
{"formula": "YbB6", "space_group": "Pm-3m", "property": "relaxed structure and ground state", "method": {"name": "HSEsol", "program": "dft", "in_general": "The crystal is relaxed with density functional theory in a plane-wave PAW code, using HSEsol, a hybrid of PBEsol with a quarter of exact exchange at short range, with spin. DFT starts from a learned potential's guess (PET-MAD or PET-OMat) where that lies near the starting structure, and from the starting structure too where the guess goes far. A few collinear magnetic orders are tried wherever a moment survives, and the relaxation keeps the starting symmetry unless such an order lowers it. All this is at 0 K, for perfectly ordered crystals, without zero-point energy, spin–orbit coupling, a Hubbard U or long-range dispersion forces. Here r²SCAN relaxes each crystal first and searches its magnetic orders. HSEsol then relaxes it again on a coarser k-mesh, and its energy is corrected to the usual mesh by the change that r²SCAN shows between the two. In HSE06, where we tested it, that leaves an error of about 2 meV per atom in an insulator, and up to 20 in a metal. Where both functionals give a crystal no moments and a gap of over 0.15 eV, and r²SCAN shows that the coarser mesh displaces its structure, that is corrected in the same way.", "caveats": ["HSEsol keeps HSE06's screening length, which HSE06's authors chose partly by its agreement with 13 solids' measured band gaps."]}, "notes": ["Yb's 4f electrons are in the valence. Functionals often place such levels poorly, and we haven't tested HSEsol on them."], "values": {"volume_Å3_per_atom": 9.93, "density_g_per_cm3": 5.68, "formation_energy_eV_per_atom": -0.432, "band_gap_eV": 0.0, "magnetic_order": "none"}, "structure": {"cell": {"a": 4.112}, "sites": [["Yb", "1a", 0, 0, 0], ["B", "6f", 0.2018, 0.5, 0.5]], "relaxed_in": "HSEsol", "starting_structure": "a calculated one from the Materials Project", "before_relaxation": {"space_group": "Pm-3m", "cell": {"a": 4.128}, "sites": [["Yb", "1a", 0, 0, 0], ["B", "6f", 0.2014, 0.5, 0.5]]}}, "notes_on_the_results": {"notes": ["Relaxed YbB₆: space group Pm-3m, 7 atoms in the primitive cell, 9.93 Å³ per atom, 5.68 g/cm³", "Neighbours: Yb has 24 B at 3.02 Å. B has 5 B (1 at 1.66 and 4 at 1.73 Å) and 4 Yb at 3.02 Å.", "Formation energy: −0.432 eV per atom, from fcc Yb (space group Fm-3m) and α-rhombohedral B (space group R-3m).", "Magnetism: no moments.", "r²SCAN had relaxed the crystal to 9.92 Å³ per atom.", "Band gap (HSEsol): none, or under 0.05 eV. The band edges aren't followed once the gap has closed, so how far the bands overlap or have crossed is unknown."]}, "run_times": {"this_calculation": ["r²SCAN single point, 7 runs (7 atoms): from 1 s (256 k-points) to 5 s (500 k-points, spin-polarised, light settings) on 4 vCPUs (AMD EPYC), summing to 20 s.", "r²SCAN relaxation (7 atoms, 256 k-points, 5 steps): 4 s on 4 vCPUs (AMD EPYC).", "HSEsol relaxation (7 atoms, 256 k-points, 4 steps): 41 s on 16 vCPUs (AMD EPYC).", "r²SCAN single point with band energies, 4 runs (7 atoms, 686 k-points): from 2 s (bands at 40 k-points) to 7 s (bands at 389 k-points) on 4 vCPUs (AMD EPYC), summing to 15 s.", "HSEsol single point with band energies, 2 runs (7 atoms, 256 k-points): 20 s (bands at 4 k-points) and 39 s (bands at 8 k-points) on 16 vCPUs (AMD EPYC).", "Together these used 29 vCPU-minutes."]}}